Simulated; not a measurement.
{"formula": "ZnTe", "space_group": "F-43m", "property": "the elastic constants, and the bulk, shear and Young's moduli", "method": {"name": "small strains, starting from the crystal as relaxed in r²SCAN+D3", "program": "our DFT code", "run_in": "r²SCAN+D3", "as_run": ["Our DFT code strained the relaxed crystal, in r²SCAN+D3."], "in_general": "The cell is strained slightly along each independent direction, its atoms are relaxed, and the elastic constants are read from the stresses, in the ground state's own method and magnetic order. The moduli are Hill's means for a dense polycrystal at 0 K. They say how a perfect crystal gives at first, and nothing of when it yields or breaks. Our DFT code, VASP or ABINIT gives the forces and stresses, and our own scripts fit the constants to them. Outside our DFT code they also relax the atoms, and they correct VASP's stress for its cutoff."}, "notes": ["Our DFT code strained the relaxed crystal, in r²SCAN+D3."], "values": {"bulk_modulus_in_GPa": 52, "shear_modulus_in_GPa": 26, "Young's_modulus_in_GPa": 66}, "structure": {"cell": {"a": 6.078}, "sites": [["Zn", "4a", 0, 0, 0], ["Te", "4c", 0.25, 0.25, 0.25]], "relaxed_in": "r²SCAN+D3", "starting_structure": "a measured one from the Crystallography Open Database"}, "notes_on_the_results": {"notes": ["Elastic constants in GPa (atoms relaxed under strains of about 1%): C₁₁ = 73.9, C₁₂ = 41.1, C₄₄ = 34.4.", "A polycrystal, by Hill's mean: bulk modulus 52.0 GPa, shear modulus 25.5 GPa, Young's modulus 65.9 GPa, Poisson's ratio 0.29."]}, "run_times": {"this_calculation": ["Our DFT code, r²SCAN+D3 relaxation in a fixed cell for the elastic constants, 2 runs (2 atoms, 7×7×7 k-mesh, 3 steps): 10 to 12 s each on 4 vCPUs (Intel Xeon)."]}}